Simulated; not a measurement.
{"formula": "Sr3CuGa3", "space_group": "C2/m", "property": "plasma frequency and Fermi velocity", "method": {"name": "r²SCAN", "program": "The DFT code and BoltzTraP2 26.3.1", "known_error": "In our tests on 28 metals, its plasma frequencies missed the measured ones by 13% in the median and were mostly too high, most of all in the magnets Fe and FeSn, at 1.7 and 2.6 times the measured."}, "notes": ["BoltzTraP2 interpolated the bands from 3749 irreducible k-points. The sums over the Fermi surface are at 300 K, without spin–orbit coupling. The plasma frequency is Drude's, unscreened. All electrons are taken to have one mean free path λ, which isn't calculated. Correlations that make electrons heavier are left out."], "structure": {"cell": {"a": 11.871, "b": 4.348, "c": 15.577, "beta": 108.72}, "sites": [["Sr", "4i", 0.0113, 0, 0.3878], ["Sr", "4i", 0.1112, 0, 0.9225], ["Sr", "4i", 0.2406, 0, 0.2333], ["Cu", "4i", 0.2843, 0, 0.6148], ["Ga", "4i", 0.3035, 0, 0.4589], ["Ga", "4i", 0.4013, 0, 0.9216], ["Ga", "4i", 0.4609, 0, 0.7634]], "relaxed_in": "r²SCAN", "starting_structure": "a calculated one from the Alexandria database"}, "values": {"plasma_frequency_eV": 3.01, "rms_fermi_velocity_1e5_m_per_s": 3.74, "resistivity_times_mean_free_path_1e-16_ohm_m2": 23.3, "lowest_plasma_frequency_eV": 1.61, "highest_plasma_frequency_eV": 4.26, "resistivity_times_mean_free_path_along_best_axis_1e-16_ohm_m2": 11.9, "resistivity_times_mean_free_path_along_worst_axis_1e-16_ohm_m2": 65.5}, "ground_state": {"method": "r²SCAN", "program": "dft", "energy_above_hull_meV_per_atom": 60, "magnetic_order": "none"}, "notes_on_the_results": {"notes": ["The plasma frequency is 4.26 eV along b, 2.52 at 12° from the normal to the ab plane and 1.61 at 12° from a, with a root mean square of 3.01. On their own k-mesh, these sums have 0.67 states per eV and atom at the Fermi level.", "The resistivity times λ is 11.9 × 10⁻¹⁶ Ω m² along b, 33.6 at 15° from the normal to the ab plane and 65.5 at 15° from a, with a harmonic mean of 23.3."]}, "run_times": {"this_property": ["r²SCAN single point with band energies, 11 runs (14 atoms, 144 k-points): from 15 s (bands at 64 k-points) to 94 s (bands at 1,250 k-points) on 16 vCPUs, summing to 10 min.", "BoltzTraP2, band interpolation and Boltzmann transport, 4 runs (14 atoms, 9 bands): from 3 s (64 irreducible k-points) to 9 s (1,101 irreducible k-points) on 4 vCPUs (AMD EPYC), summing to 19 s.", "BoltzTraP2, band interpolation and Boltzmann transport (14 atoms, 9 bands, 3,749 irreducible k-points): 36 s on 32 vCPUs (AMD EPYC).", "Together these used 3.1 vCPU-hours."]}}